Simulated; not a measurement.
{"formula": "Mn(SO2)2(AsF6)2", "space_group": "Fdd2", "property": "effective masses", "method": {"name": "r²SCAN+U without spin–orbit coupling or phonons, as the bare bands' conductivity masses, averaged over each edge's carriers at 300 K", "program": "The DFT code and BoltzTraP2 26.3.1"}, "notes": ["A carrier's mass is the harmonic mean over directions.", "The distance to the next band is the least at one k-point, among the states within 0.1 eV of the edge.", "The moments are held in their order, which a real crystal may have lost at 300 K. Another order, even of nearly the same energy, can halve or double a heavy mass.", "Values are capped at 50 mₑ. A heavier mass is only rough, and the interpolation's noise can make it far too light.", "These masses can depend strongly on the U, and with the same U two codes differed by a quarter in one of our tests. Real carriers in such a crystal may hop as small polarons, which are left out.", "The remaining notes are on the crystal's structure and ground state.", "In our tests on five chlorides and bromides, the gap in r²SCAN with a U was up to 1.5 eV too narrow. We have tested no fluoride, whose gap may be several eV too narrow.", "r²SCAN+U can choose the wrong magnetic order, or give one to a crystal that really has none."], "caution": "Some of these results are doubtful; see the notes after them.", "structure": {"cell": {"a": 15.06, "b": 18.086, "c": 9.063}, "sites": [["Mn", "8a", 0, 0, 0.0061], ["As", "16b", 0.0893, 0.1927, 0.946], ["S", "16b", 0.0943, 0.1536, 0.4628], ["O", "16b", 0.0649, 0.1054, 0.3477], ["O", "16b", 0.0871, 0.4571, 0.6728], ["F", "16b", 0.0033, 0.2031, 0.0699], ["F", "16b", 0.0168, 0.1834, 0.802], ["F", "16b", 0.0708, 0.4278, 0.0846], ["F", "16b", 0.0838, 0.0951, 0.9812], ["F", "16b", 0.0854, 0.4486, 0.3491], ["F", "16b", 0.0964, 0.2873, 0.9234]], "relaxed_in": "r²SCAN+U (U = 1.7 eV on Mn)", "starting_structure": "a measured one from the Crystallography Open Database"}, "values": {"electron_mass_mₑ": "over 50", "electron_masses_by_direction_mₑ": {"along b": "over 50", "along a": "over 50", "along c": "over 50"}, "electron_density_of_states_mass_mₑ": 20, "effective_density_of_conduction_states_at_300_K_per_cm3": 2.2e+21, "conduction_bottom_at": "Γ", "distance_to_the_next_conduction_band_of_its_spin_eV": 0.0, "hole_mass_mₑ": "over 50", "hole_masses_by_direction_mₑ": {"along c": "over 50", "along a": "over 50", "along b": "over 50"}, "hole_density_of_states_mass_mₑ": 19, "effective_density_of_valence_states_at_300_K_per_cm3": 2.1e+21, "valence_top_at": "Γ", "distance_to_the_next_valence_band_of_its_spin_eV": 0.28}, "ground_state": {"method": "r²SCAN+U", "program": "dft", "energy_above_hull_meV_per_atom": 27, "magnetic_order": "antiferromagnetic"}, "notes_on_the_results": {"notes": ["Electrons, whose edge lies at Γ: 74 mₑ along b, 83 along a and 170 along c, with a harmonic mean of 95. Their density-of-states mass, with all bands and valleys, is 19.7 mₑ. At the edge's own wavevector, the next band of its spin lies 0.06 eV higher. Among the states within 0.1 eV of the edge, that vertical distance falls to zero.", "Holes, whose edge lies at Γ: 110 mₑ along c, 130 along a and 470 along b, with a harmonic mean of 160. Their density-of-states mass, with all bands and valleys, is 19.3 mₑ. At the edge's own wavevector, the next band of its spin lies 0.32 eV lower. Among the states within 0.1 eV of the edge, that vertical distance falls to about 0.28 eV."], "on_the_method": {"known_error": "We have no test on magnets or on bands as narrow as its electrons' and holes', whose masses depend strongly on the functional and the U, and whose real carriers often hop as small polarons."}}, "run_times": {"this_property": ["r²SCAN+U single point with band energies, 7 runs (42 atoms, 60 k-points, spin-polarised): from 54 s (bands at 1 k-point) to 4.6 min (bands at 160 k-points) on 16 vCPUs (AMD EPYC), summing to 22 min.", "BoltzTraP2, band interpolation and Boltzmann transport (42 atoms, 12 bands, 32 irreducible k-points): 5 s on 4 vCPUs (AMD EPYC).", "Together these used 5.9 vCPU-hours."]}}